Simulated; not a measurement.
{"formula": "Mg3ZnO4", "space_group": "P4/mmm", "property": "point defect", "of": {"defect": "O vacancy", "site": ["O", "1d", 0.5, 0.5, 0.5]}, "method": {"name": "DD-RSH-CAM supercell at one k-point, with the atoms held where r²SCAN left them after a search in PBEsol, and corrected for its size", "program": "VASP 6.6.1, with our DFT code for the band gap and the permittivities, and pydefect 0.10.1 for the correction", "known_error": "Seven anion vacancies' levels were 0.2 eV from measured ones on average."}, "notes": ["The remaining notes are on the crystal's structure and ground state.", "The gap in r²SCAN is typically 20 to 30% too narrow, by our tests."], "caution": "Some of these results are doubtful; see the notes after them.", "structure": {"cell": {"a": 2.987, "c": 8.439}, "sites": [["Mg", "1a", 0, 0, 0], ["Mg", "2h", 0.5, 0.5, 0.2505], ["Zn", "1b", 0, 0, 0.5], ["O", "1c", 0.5, 0.5, 0], ["O", "1d", 0.5, 0.5, 0.5], ["O", "2g", 0, 0, 0.2476]], "relaxed_in": "r²SCAN", "starting_structure": "a calculated one from the Alexandria database"}, "values": {"host_band_gap_eV": 6.49, "stable_charges": [2, 1, 0, -1], "transition_levels": [{"charges": "+2/+1", "above_valence_band_eV": 3.36, "below_conduction_band_eV": 3.14}, {"charges": "+1/0", "above_valence_band_eV": 3.74, "below_conduction_band_eV": 2.76}, {"charges": "0/-1", "above_valence_band_eV": 6.4, "below_conduction_band_eV": 0.09}]}, "ground_state": {"method": "r²SCAN", "program": "our DFT code", "energy_above_hull_meV_per_atom": 24, "magnetic_order": "none"}, "notes_on_the_results": {"notes": ["Charges from +2 to −2 were calculated, in a supercell of 96 atoms whose images lie 10.3 Å apart. There, at one mean-value k-point, away from Γ, VASP relaxed 13 defect structures with PBEsol, and then, with r²SCAN, the best at each charge that the defect held. A relaxation stops, often at its first step in the second functional, once it is predicted to gain under 4 meV more in the first or 8 meV in the second, and that gain is counted. One that runs out of steps may have up to 50 meV left. The size correction (after Kumagai and Oba) uses a static permittivity of 11.9 to 12.4 by axis. Of three sites it is on the one that is lowest at a charge of +2, by 1.05 and 1.28 eV in PBEsol. Its other charges were started only there, and on another site its levels may differ.", "VASP then ran DD-RSH-CAM on five of the defect's structures and on the perfect cell, with the atoms held. Those are the states that were stable in r²SCAN or might become so, and the hybrid hasn't tested any other charge. The valence-band top is the perfect cell's highest level, moved by r²SCAN's step from its k-point to the true top, and the gap of 6.5 eV is DD-RSH-CAM's by our DFT code. DD-RSH-CAM's share of exact exchange falls from 100% at short range to 29% at long range, which is the inverse of the crystal's electronic permittivity, and is half way between at 0.3 Å.", "As the Fermi level rises through the gap, the defect's charge goes from +2 to +1, then 0, then −1. (+2/+1) lies 3.36 eV above the valence-band top and 3.14 eV below the conduction-band bottom. (+1/0) lies 3.74 eV above the valence-band top and 2.76 eV below the conduction-band bottom. (0/−1) lies 6.40 eV above the valence-band top and 0.09 eV below the conduction-band bottom.", "Counting from the valence-band top, the study from r²SCAN's energies, in HSE06's gap of 4.5 eV, has (+2/+1) at 2.15 eV; (+1/0) at 2.45 eV. That puts (+2/+1) 2.37 eV and (+1/0) 2.08 eV below HSE06's conduction-band bottom.", "At a charge of +2, its 2 nearest Mg (at first 2.11 Å away) move about 0.2 Å outwards, and its 4 nearest Zn (at first 2.11 Å away) move about 0.1 Å outwards. At a charge of +1, with one unpaired electron, its 2 nearest Mg (at first 2.11 Å away) move about 0.1 Å outwards, and its 4 nearest Zn (at first 2.11 Å away) move by under 0.05 Å on average. At a charge of 0, its 2 nearest Mg (at first 2.11 Å away) move about 0.1 Å outwards, and its 4 nearest Zn (at first 2.11 Å away) move about 0.15 Å inwards. At a charge of −1, with one unpaired electron and 66% of the atoms' spin on four Zn and two O, its 2 nearest Mg (at first 2.11 Å away) move about 0.1 Å outwards, and its 4 nearest Zn (at first 2.11 Å away) move about 0.2 Å inwards.", "The level (0/−1) lies so near the conduction-band bottom that the charge −1 may not be stable. In our tests on nine oxides of Zn, Cd or main-group metals, DD-RSH-CAM's gap was always wider than the measured one, by 0.7 eV on average. So this gap may be too wide, and levels may lie nearer one edge or both than is given.", "Another form of this crystal is 2 meV per atom lower, so this one may be unstable to a distortion that this supercell can't hold."]}, "run_times": {"this_property": ["Our DFT code, r²SCAN DFPT permittivity and Born charges with their ground state (8 atoms, 128 k-points, further k-points of its own for the field's response): 11 s on 4 vCPUs (AMD EPYC).", "Our DFT code, RPA@r²SCAN dielectric matrix at one q-point with its ground state (8 atoms, 9 k-points, 676 empty bands, 150 eV screening cutoff): 7 s on 4 vCPUs (AMD EPYC).", "Our DFT code, DD-RSH-CAM single point (8 atoms, 147 k-points): 14 s on 16 vCPUs (AMD EPYC).", "Our DFT code, DD-RSH-CAM's screened stand-in single point with band energies (8 atoms, 147 k-points, bands at 3 k-points): 28 s on 16 vCPUs (AMD EPYC).", "Our DFT code, r²SCAN single point (8 atoms, 128 k-points): 5 s on 4 vCPUs (AMD EPYC).", "Our DFT code, HSE06 single point with band energies (8 atoms, 147 k-points, bands at 3 k-points): 23 s on 16 vCPUs (AMD EPYC).", "Our DFT code, r²SCAN single point with band energies (8 atoms, 288 k-points, bands at 4 k-points): 7 s on 4 vCPUs (AMD EPYC).", "Our DFT code, r²SCAN DFPT Γ-point phonons, permittivity and Born charges with their ground state (8 atoms, 128 k-points, further k-points of its own for the field's response): 21 s on 4 vCPUs (AMD EPYC).", "pydefect, finite-size charge corrections, 19 runs: 2 to 3 s each on 4 vCPUs (AMD EPYC), summing to 52 s.", "Its runs, timed or not, include those on the perfect crystal, and the semilocal search for the defect's structures."]}}